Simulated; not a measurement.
{"material": "amorphous Si₀.₉Zn₀.₁O₁.₉ on 4H-SiC", "family": "amorphous insulators on GaN and silicon carbide", "design": {"channel": "4H-SiC", "host": "Si", "guest": "Zn", "share": 0.1, "nitrogen": 0}, "what": "one periodic stack of amorphous Si₀.₉Zn₀.₁O₁.₉ and 4H-SiC(0001), with two interfaces", "formula": "Zn4C120H24O84Si154", "method": "Quenched from the melt with the learned potential PET-MAD, and partly relaxed in r²SCAN with the channel's inner planes held. The barriers use this stack's line-up, HSE06 edges for the channel, and dielectric-dependent PBE0 edges for the vibrating glass. The channel is two mirrored halves, whose backs are capped with hydrogen and face each other across a gap.", "check_against_measurements": {"summary": "Barriers for holes were compared with 18 photoemission values from three groups, mostly of simple oxides on GaN. A change of insulator within one group's values was 0.63 eV off, against 1.03 eV for predicting no change, but among the metal oxides alone it was hardly better than predicting no change. Barriers for electrons failed the same check (1.6 eV off, no better than no change), and oxynitrides, the interface's own dipole and the other properties are unchecked.", "properties": {"barrier for holes": {"bar": "missed, with an error in a change of 0.63 eV, where 0.5 was allowed and predicting no change gives 1.03", "least_change_taken_as_resolved": "0.65 eV"}}, "failed": {"barrier for electrons": "an error in a change of 1.63 eV, against a bar of 0.50 and 1.60 for predicting no change"}}, "known_limit": "Against 12 measured cases on GaN and SiC, ten of this method's conduction edges were within about 0.8 eV, as often high as low. MgO's was about 3 eV too low, and that of an oxide of Al and Ti 1.5 eV too high. So a change in the barrier for electrons between insulators was no better than predicting none.", "caveats": ["By our own rule, a cell is partly crystallised if its cations' strongest Bragg peak is over half a perfect crystal's. Glassy ones have 0.15 to 0.4 of it, and some lie between.", "The hybrid's gaps of these glasses can miss those of real films by about 2 eV either way. Silica's is 9.9 eV against a measured 8.9 (Afanas'ev and Stesmans, 2000), and MgO's barriers on GaN are 2.3 eV for holes and 0.1 for electrons, against a measured 1.2 and 2.8 (Supardan and colleagues, 2019)."], "against_photoemission": "This very pair wasn't compared. In the check's SiO₂ on 4H-SiC, the insulator's conduction edge over the channel's valence edge is 0.13 eV above one group's measured value, and the barrier for holes is 0.88 eV above one group's measured value. This design may miss by another amount.", "quench_ps": 13.8, "partly_crystallised": false, "strongest_bragg_peak_of_the_cations": 0.242, "barriers_ev": {"electrons": 2.319, "holes": 3.446}, "r2scan_gap_at_one_k_point_ev": 2.965, "largest_force_left_ev_angstrom": 0.075, "structure_from_learned_potential": {"lattice_angstrom": [[9.228, 5.328, 0.0], [-9.228, 5.328, 0.0], [0.0, 0.0, 46.127]], "sites_fractional": [["Si", 0.0107, 0.5113, 0.5974], ["Si", 0.1701, 0.8416, 0.5949], ["Si", 0.0056, 0.0089, 0.5938], ["Si", 0.1696, 0.337, 0.5944], ["Si", 0.3464, 0.6799, 0.5965], ["Si", 0.3341, 0.1722, 0.5935], ["Si", 0.5049, 0.5033, 0.5928], ["Si", 0.6708, 0.8451, 0.5922], ["Si", 0.5043, 0.0113, 0.5928], ["Si", 0.6704, 0.3386, 0.5912], ["Si", 0.8326, 0.6743, 0.5938], ["Si", 0.8336, 0.1741, 0.5942], ["C", 0.1757, 0.6742, 0.5822], ["C", 0.3357, 0.0065, 0.5804], ["C", 0.1695, 0.1729, 0.5791], ["C", 0.3372, 0.5072, 0.5823], ["C", 0.5031, 0.8421, 0.5801], ["C", 0.5017, 0.3368, 0.5794], ["C", 0.6681, 0.6738, 0.5799], ["C", 0.8389, 0.0091, 0.5806], ["C", 0.6705, 0.1725, 0.5782], ["C", 0.8407, 0.5094, 0.5817], ["C", 0.0002, 0.8385, 0.5809], ["C", 0.0035, 0.3408, 0.5822], ["Si", 0.1686, 0.6676, 0.5405], ["Si", 0.3335, 0.001, 0.5395], ["Si", 0.1669, 0.1675, 0.539], ["Si", 0.3335, 0.5014, 0.5401], ["Si", 0.4994, 0.8343, 0.5393], ["Si", 0.4996, 0.3333, 0.5389], ["Si", 0.6671, 0.6678, 0.5391], ["Si", 0.8346, 0.0019, 0.5395], ["Si", 0.6672, 0.1671, 0.5385], ["Si", 0.8357, 0.5021, 0.5399], ["Si", 0.9998, 0.834, 0.5397], ["Si", 0.0004, 0.3349, 0.5403], ["C", 0.1667, 0.5, 0.526], ["C", 0.3333, 0.8333, 0.526], ["C", 0.1667, 1.0, 0.526], ["C", 0.3333, 0.3333, 0.526], ["C", 0.5, 0.6667, 0.526], ["C", 0.5, 0.1667, 0.526], ["C", 0.6667, 0.5, 0.526], ["C", 0.8333, 0.8333, 0.526], ["C", 0.6667, 1.0, 0.526], ["C", 0.8333, 0.3333, 0.526], ["C", 0.0, 0.6667, 0.526], ["C", 0.0, 0.1667, 0.526], ["Si", 0.1667, 0.5, 0.4849], ["Si", 0.3333, 0.8333, 0.4849], ["Si", 0.1667, 1.0, 0.4849], ["Si", 0.3333, 0.3333, 0.4849], ["Si", 0.5, 0.6667, 0.4849], ["Si", 0.5, 0.1667, 0.4849], ["Si", 0.6667, 0.5, 0.4849], ["Si", 0.8333, 0.8333, 0.4849], ["Si", 0.6667, 1.0, 0.4849], ["Si", 0.8333, 0.3333, 0.4849], ["Si", 0.0, 0.6667, 0.4849], ["Si", 0.0, 0.1667, 0.4849], ["C", 0.1667, 0.6667, 0.4713], ["C", 0.3333, 0.0, 0.4713], ["C", 0.1667, 0.1667, 0.4713], ["C", 0.3333, 0.5, 0.4713], ["C", 0.5, 0.8333, 0.4713], ["C", 0.5, 0.3333, 0.4713], ["C", 0.6667, 0.6667, 0.4713], ["C", 0.8333, 0.0, 0.4713], ["C", 0.6667, 0.1667, 0.4713], ["C", 0.8333, 0.5, 0.4713], ["C", 0.0, 0.8333, 0.4713], ["C", 0.0, 0.3333, 0.4713], ["Si", 0.1667, 0.6667, 0.4303], ["Si", 0.3333, 0.0, 0.4303], ["Si", 0.1667, 0.1667, 0.4303], ["Si", 0.3333, 0.5, 0.4303], ["Si", 0.5, 0.8333, 0.4303], ["Si", 0.5, 0.3333, 0.4303], ["Si", 0.6667, 0.6667, 0.4303], ["Si", 0.8333, 0.0, 0.4303], ["Si", 0.6667, 0.1667, 0.4303], ["Si", 0.8333, 0.5, 0.4303], ["Si", 0.0, 0.8333, 0.4303], ["Si", 0.0, 0.3333, 0.4303], ["C", 1.0, 0.5, 0.4168], ["C", 0.1667, 0.8333, 0.4168], ["C", 0.0, 0.0, 0.4168], ["C", 0.1667, 0.3333, 0.4168], ["C", 0.3333, 0.6667, 0.4168], ["C", 0.3333, 0.1667, 0.4168], ["C", 0.5, 0.5, 0.4168], ["C", 0.6667, 0.8333, 0.4168], ["C", 0.5, 1.0, 0.4168], ["C", 0.6667, 0.3333, 0.4168], ["C", 0.8333, 0.6667, 0.4168], ["C", 0.8333, 0.1667, 0.4168], ["Si", 1.0, 0.5, 0.3758], ["Si", 0.1667, 0.8333, 0.3758], ["Si", 0.0, 0.0, 0.3758], ["Si", 0.1667, 0.3333, 0.3758], ["Si", 0.3333, 0.6667, 0.3758], ["Si", 0.3333, 0.1667, 0.3758], ["Si", 0.5, 0.5, 0.3758], ["Si", 0.6667, 0.8333, 0.3758], ["Si", 0.5, 1.0, 0.3758], ["Si", 0.6667, 0.3333, 0.3758], ["Si", 0.8333, 0.6667, 0.3758], ["Si", 0.8333, 0.1667, 0.3758], ["C", 0.1667, 0.6667, 0.3621], ["C", 0.3333, 0.0, 0.3621], ["C", 0.1667, 0.1667, 0.3621], ["C", 0.3333, 0.5, 0.3621], ["C", 0.5, 0.8333, 0.3621], ["C", 0.5, 0.3333, 0.3621], ["C", 0.6667, 0.6667, 0.3621], ["C", 0.8333, 0.0, 0.3621], ["C", 0.6667, 0.1667, 0.3621], ["C", 0.8333, 0.5, 0.3621], ["C", 0.0, 0.8333, 0.3621], ["C", 0.0, 0.3333, 0.3621], ["H", 0.1667, 0.6667, 0.3389], ["H", 0.3333, 0.0, 0.3389], ["H", 0.1667, 0.1667, 0.3389], ["H", 0.3333, 0.5, 0.3389], ["H", 0.5, 0.8333, 0.3389], ["H", 0.5, 0.3333, 0.3389], ["H", 0.6667, 0.6667, 0.3389], ["H", 0.8333, 0.0, 0.3389], ["H", 0.6667, 0.1667, 0.3389], ["H", 0.8333, 0.5, 0.3389], ["H", 0.0, 0.8333, 0.3389], ["H", 0.0, 0.3333, 0.3389], ["Si", 0.993, 0.4954, 0.9991], ["Si", 0.1641, 0.8347, 0.001], ["Si", 0.9997, 0.9991, 0.0023], ["Si", 0.1697, 0.324, 0.9982], ["Si", 0.3339, 0.6728, 0.9972], ["Si", 0.3326, 0.1634, 0.0035], ["Si", 0.5021, 0.4966, 0.9984], ["Si", 0.6617, 0.8257, 0.9997], ["Si", 0.4981, 0.9993, 0.0006], ["Si", 0.6614, 0.333, 0.9991], ["Si", 0.8351, 0.6687, 0.0016], ["Si", 0.8332, 0.1685, 0.9984], ["C", 0.1634, 0.6641, 0.0119], ["C", 0.3327, 0.9968, 0.0152], ["C", 0.1659, 0.1645, 0.016], ["C", 0.3337, 0.5008, 0.0099], ["C", 0.499, 0.8323, 0.0135], ["C", 0.4988, 0.3328, 0.0144], ["C", 0.6648, 0.6631, 0.0138], ["C", 0.829, 0.9981, 0.012], ["C", 0.6665, 0.1681, 0.0125], ["C", 0.8299, 0.4978, 0.0136], ["C", 0.9993, 0.8335, 0.0153], ["C", 0.003, 0.3318, 0.0119], ["Si", 0.1662, 0.6658, 0.0539], ["Si", 0.3332, 0.9991, 0.0554], ["Si", 0.1664, 0.1667, 0.0557], ["Si", 0.3333, 0.5004, 0.0532], ["Si", 0.4996, 0.8328, 0.0544], ["Si", 0.5004, 0.334, 0.0549], ["Si", 0.6659, 0.6657, 0.0546], ["Si", 0.8321, 0.9999, 0.0541], ["Si", 0.6669, 0.1673, 0.0541], ["Si", 0.8325, 0.4993, 0.0545], ["Si", 0.0002, 0.8335, 0.0554], ["Si", 0.001, 0.333, 0.0538], ["C", 0.1667, 0.5, 0.0681], ["C", 0.3333, 0.8333, 0.0681], ["C", 0.1667, 1.0, 0.0681], ["C", 0.3333, 0.3333, 0.0681], ["C", 0.5, 0.6667, 0.0681], ["C", 0.5, 0.1667, 0.0681], ["C", 0.6667, 0.5, 0.0681], ["C", 0.8333, 0.8333, 0.0681], ["C", 0.6667, 1.0, 0.0681], ["C", 0.8333, 0.3333, 0.0681], ["C", 0.0, 0.6667, 0.0681], ["C", 0.0, 0.1667, 0.0681], ["Si", 0.1667, 0.5, 0.1092], ["Si", 0.3333, 0.8333, 0.1092], ["Si", 0.1667, 1.0, 0.1092], ["Si", 0.3333, 0.3333, 0.1092], ["Si", 0.5, 0.6667, 0.1092], ["Si", 0.5, 0.1667, 0.1092], ["Si", 0.6667, 0.5, 0.1092], ["Si", 0.8333, 0.8333, 0.1092], ["Si", 0.6667, 1.0, 0.1092], ["Si", 0.8333, 0.3333, 0.1092], ["Si", 0.0, 0.6667, 0.1092], ["Si", 0.0, 0.1667, 0.1092], ["C", 0.1667, 0.6667, 0.1228], ["C", 0.3333, 0.0, 0.1228], ["C", 0.1667, 0.1667, 0.1228], ["C", 0.3333, 0.5, 0.1228], ["C", 0.5, 0.8333, 0.1228], ["C", 0.5, 0.3333, 0.1228], ["C", 0.6667, 0.6667, 0.1228], ["C", 0.8333, 0.0, 0.1228], ["C", 0.6667, 0.1667, 0.1228], ["C", 0.8333, 0.5, 0.1228], ["C", 0.0, 0.8333, 0.1228], ["C", 0.0, 0.3333, 0.1228], ["Si", 0.1667, 0.6667, 0.1638], ["Si", 0.3333, 0.0, 0.1638], ["Si", 0.1667, 0.1667, 0.1638], ["Si", 0.3333, 0.5, 0.1638], ["Si", 0.5, 0.8333, 0.1638], ["Si", 0.5, 0.3333, 0.1638], ["Si", 0.6667, 0.6667, 0.1638], ["Si", 0.8333, 0.0, 0.1638], ["Si", 0.6667, 0.1667, 0.1638], ["Si", 0.8333, 0.5, 0.1638], ["Si", 0.0, 0.8333, 0.1638], ["Si", 0.0, 0.3333, 0.1638], ["C", 1.0, 0.5, 0.1773], ["C", 0.1667, 0.8333, 0.1773], ["C", 0.0, 0.0, 0.1773], ["C", 0.1667, 0.3333, 0.1773], ["C", 0.3333, 0.6667, 0.1773], ["C", 0.3333, 0.1667, 0.1773], ["C", 0.5, 0.5, 0.1773], ["C", 0.6667, 0.8333, 0.1773], ["C", 0.5, 1.0, 0.1773], ["C", 0.6667, 0.3333, 0.1773], ["C", 0.8333, 0.6667, 0.1773], ["C", 0.8333, 0.1667, 0.1773], ["Si", 1.0, 0.5, 0.2183], ["Si", 0.1667, 0.8333, 0.2183], ["Si", 0.0, 0.0, 0.2183], ["Si", 0.1667, 0.3333, 0.2183], ["Si", 0.3333, 0.6667, 0.2183], ["Si", 0.3333, 0.1667, 0.2183], ["Si", 0.5, 0.5, 0.2183], ["Si", 0.6667, 0.8333, 0.2183], ["Si", 0.5, 1.0, 0.2183], ["Si", 0.6667, 0.3333, 0.2183], ["Si", 0.8333, 0.6667, 0.2183], ["Si", 0.8333, 0.1667, 0.2183], ["C", 0.1667, 0.6667, 0.232], ["C", 0.3333, 0.0, 0.232], ["C", 0.1667, 0.1667, 0.232], ["C", 0.3333, 0.5, 0.232], ["C", 0.5, 0.8333, 0.232], ["C", 0.5, 0.3333, 0.232], ["C", 0.6667, 0.6667, 0.232], ["C", 0.8333, 0.0, 0.232], ["C", 0.6667, 0.1667, 0.232], ["C", 0.8333, 0.5, 0.232], ["C", 0.0, 0.8333, 0.232], ["C", 0.0, 0.3333, 0.232], ["H", 0.1667, 0.6667, 0.2552], ["H", 0.3333, 0.0, 0.2552], ["H", 0.1667, 0.1667, 0.2552], ["H", 0.3333, 0.5, 0.2552], ["H", 0.5, 0.8333, 0.2552], ["H", 0.5, 0.3333, 0.2552], ["H", 0.6667, 0.6667, 0.2552], ["H", 0.8333, 0.0, 0.2552], ["H", 0.6667, 0.1667, 0.2552], ["H", 0.8333, 0.5, 0.2552], ["H", 0.0, 0.8333, 0.2552], ["H", 0.0, 0.3333, 0.2552], ["O", 0.1056, 0.9724, 0.8317], ["O", 0.0289, 0.5306, 0.6328], ["Si", 0.6284, 0.7089, 0.8719], ["O", 0.3519, 0.0049, 0.8204], ["O", 0.8051, 0.0249, 0.7074], ["Zn", 0.0022, 0.7006, 0.6492], ["Si", 0.2759, 0.3597, 0.8082], ["O", 0.0653, 0.3758, 0.9294], ["O", 0.1166, 0.7216, 0.6822], ["O", 0.6937, 0.4556, 0.8154], ["Si", 0.1625, 0.8744, 0.9317], ["O", 0.5651, 0.9136, 0.6754], ["O", 0.8129, 0.8278, 0.924], ["O", 0.5621, 0.8877, 0.9232], ["Si", 0.6644, 0.1831, 0.6411], ["Si", 0.422, 0.8607, 0.9423], ["Si", 0.6909, 0.4387, 0.7805], ["Si", 0.1885, 0.1191, 0.7088], ["O", 0.8394, 0.1897, 0.9627], ["O", 0.315, 0.1769, 0.6288], ["O", 0.3849, 0.7014, 0.6338], ["O", 0.0078, 0.7485, 0.9188], ["O", 0.8659, 0.8376, 0.8018], ["O", 0.3224, 0.1542, 0.9684], ["O", 0.5452, 0.805, 0.7248], ["O", 0.2631, 0.5247, 0.8887], ["Si", 0.6976, 0.0002, 0.8492], ["O", 0.6174, 0.0784, 0.7292], ["Si", 0.8489, 0.6994, 0.9323], ["O", 0.0441, 0.5406, 0.7607], ["O", 0.3473, 0.6132, 0.7541], ["O", 0.6021, 0.6861, 0.6677], ["Zn", 0.1874, 0.5976, 0.6644], ["O", 0.4116, 0.5206, 0.7989], ["Si", 0.1709, 0.8218, 0.7107], ["O", 0.0254, 0.0333, 0.6293], ["O", 0.5689, 0.6695, 0.9054], ["O", 0.5231, 0.037, 0.6281], ["O", 0.6679, 0.86, 0.6272], ["O", 0.4596, 0.3003, 0.9178], ["O", 0.1725, 0.1763, 0.6772], ["Si", 0.7744, 0.9146, 0.7925], ["O", 0.9576, 0.4753, 0.964], ["Zn", 0.8845, 0.3762, 0.7387], ["Si", 0.1742, 0.1303, 0.9528], ["Si", 0.3499, 0.5076, 0.8616], ["O", 0.0782, 0.7869, 0.7885], ["O", 0.7068, 0.2946, 0.7686], ["O", 0.1769, 0.0331, 0.9251], ["O", 0.9821, 0.2676, 0.736], ["Si", 0.6987, 0.3707, 0.6912], ["O", 0.541, 0.4105, 0.7653], ["O", 0.5154, 0.4851, 0.9629], ["O", 0.8073, 0.177, 0.6295], ["Si", 0.5826, 0.411, 0.9408], ["O", 0.5293, 0.9332, 0.8411], ["O", 0.7215, 0.8851, 0.8685], ["O", 0.836, 0.0124, 0.7639], ["Si", 0.1285, 0.3698, 0.8985], ["O", 0.3029, 0.8654, 0.9207], ["O", 0.8129, 0.6732, 0.6308], ["O", 0.3617, 0.7575, 0.801], ["O", 0.3037, 0.8101, 0.7255], ["Si", 0.3699, 0.7014, 0.7229], ["Zn", 0.1439, 0.4268, 0.7593], ["Si", 0.8363, 0.3084, 0.8795], ["Si", 0.4423, 0.926, 0.8123], ["O", 0.7212, 0.5374, 0.923], ["O", 0.3474, 0.7089, 0.9618], ["O", 0.6447, 0.3345, 0.9635], ["O", 0.856, 0.4433, 0.7041], ["O", 0.85, 0.6859, 0.967], ["O", 0.9408, 0.6809, 0.8353], ["O", 0.9981, 0.3318, 0.8758], ["Si", 0.6547, 0.5874, 0.6505], ["O", 0.0194, 0.0101, 0.9672], ["O", 0.1551, 0.2977, 0.7843], ["O", 0.1945, 0.2585, 0.901], ["O", 0.6608, 0.2184, 0.6745], ["O", 0.524, 0.5005, 0.6278], ["O", 0.0426, 0.0554, 0.7273], ["Si", 0.5752, 0.1244, 0.7595], ["O", 0.8082, 0.429, 0.8637], ["O", 0.2284, 0.4097, 0.838], ["O", 0.4315, 0.1363, 0.7551], ["O", 0.5527, 0.0188, 0.7859], ["Si", 0.9994, 0.8232, 0.8147], ["O", 0.8262, 0.58, 0.7668], ["Si", 0.786, 0.5449, 0.8445], ["O", 0.6102, 0.7835, 0.7856], ["Si", 0.1714, 0.1735, 0.6427], ["O", 0.0383, 0.7624, 0.7335], ["O", 0.6673, 0.3235, 0.6261], ["O", 0.6433, 0.7964, 0.9649], ["Si", 0.4592, 0.287, 0.7403], ["O", 0.4857, 0.9939, 0.9654], ["O", 0.6889, 0.4927, 0.6717], ["Si", 0.6333, 0.9597, 0.7088], ["Si", 0.9194, 0.0954, 0.7346], ["O", 0.7371, 0.149, 0.8658], ["O", 0.7842, 0.0203, 0.819], ["O", 0.1715, 0.3186, 0.63], ["Si", 0.5464, 0.7889, 0.6525], ["O", 0.5698, 0.3239, 0.7141], ["O", 0.1802, 0.2831, 0.9636], ["O", 0.1634, 0.849, 0.629], ["O", 0.4851, 0.6604, 0.8519], ["Si", 0.4379, 0.6719, 0.7859], ["Si", 0.0033, 0.6677, 0.7627], ["Si", 0.2773, 0.0911, 0.8346], ["O", 0.427, 0.4147, 0.8711], ["Si", 0.6481, 0.7992, 0.9295], ["O", 0.2275, 0.9923, 0.704], ["Si", 0.9098, 0.3362, 0.9425], ["Si", 0.3495, 0.2692, 0.8904], ["O", 0.309, 0.2604, 0.7269], ["O", 0.3065, 0.5993, 0.6952], ["O", 0.1606, 0.8436, 0.9662], ["O", 0.3231, 0.2393, 0.8166], ["O", 0.32, 0.1357, 0.8688], ["O", 0.8073, 0.3131, 0.9145], ["O", 0.7115, 0.6242, 0.8618]]}, "structure_after_r2scan": {"lattice_angstrom": [[9.228, 5.328, 0.0], [-9.228, 5.328, 0.0], [0.0, 0.0, 46.127]], "sites_fractional": [["Si", 0.0087, 0.5068, 0.5972], ["Si", 0.1686, 0.8381, 0.5952], ["Si", 0.0035, 0.0051, 0.5938], ["Si", 0.1679, 0.333, 0.5947], ["Si", 0.3442, 0.6753, 0.5964], ["Si", 0.3329, 0.1691, 0.5935], ["Si", 0.5031, 0.4997, 0.5928], ["Si", 0.6689, 0.8414, 0.5926], ["Si", 0.5025, 0.0075, 0.5929], ["Si", 0.6684, 0.3353, 0.5914], ["Si", 0.8301, 0.6697, 0.5941], ["Si", 0.8322, 0.1709, 0.5943], ["C", 0.1739, 0.6711, 0.5822], ["C", 0.3342, 0.0034, 0.5806], ["C", 0.1681, 0.1698, 0.5792], ["C", 0.3354, 0.5033, 0.5824], ["C", 0.5017, 0.8389, 0.5802], ["C", 0.5005, 0.334, 0.5795], ["C", 0.6666, 0.6709, 0.5802], ["C", 0.8369, 0.0057, 0.5808], ["C", 0.6691, 0.1698, 0.5783], ["C", 0.8386, 0.5059, 0.5818], ["C", 0.9984, 0.8348, 0.5812], ["C", 0.0024, 0.3374, 0.5823], ["Si", 0.1685, 0.6672, 0.5406], ["Si", 0.3333, 0.0004, 0.5397], ["Si", 0.1667, 0.167, 0.5391], ["Si", 0.3331, 0.5006, 0.5402], ["Si", 0.4992, 0.8339, 0.5394], ["Si", 0.4994, 0.3327, 0.539], ["Si", 0.667, 0.6675, 0.5393], ["Si", 0.8342, 0.0014, 0.5396], ["Si", 0.667, 0.1667, 0.5386], ["Si", 0.8353, 0.5015, 0.54], ["Si", 0.9994, 0.8333, 0.5399], ["Si", 0.0003, 0.3342, 0.5403], ["C", 0.1667, 0.5, 0.526], ["C", 0.3333, 0.8333, 0.526], ["C", 0.1667, 1.0, 0.526], ["C", 0.3333, 0.3333, 0.526], ["C", 0.5, 0.6667, 0.526], ["C", 0.5, 0.1667, 0.526], ["C", 0.6667, 0.5, 0.526], ["C", 0.8333, 0.8333, 0.526], ["C", 0.6667, 1.0, 0.526], ["C", 0.8333, 0.3333, 0.526], ["C", 0.0, 0.6667, 0.526], ["C", 0.0, 0.1667, 0.526], ["Si", 0.1667, 0.5, 0.4849], ["Si", 0.3333, 0.8333, 0.4849], ["Si", 0.1667, 1.0, 0.4849], ["Si", 0.3333, 0.3333, 0.4849], ["Si", 0.5, 0.6667, 0.4849], ["Si", 0.5, 0.1667, 0.4849], ["Si", 0.6667, 0.5, 0.4849], ["Si", 0.8333, 0.8333, 0.4849], ["Si", 0.6667, 1.0, 0.4849], ["Si", 0.8333, 0.3333, 0.4849], ["Si", 0.0, 0.6667, 0.4849], ["Si", 0.0, 0.1667, 0.4849], ["C", 0.1667, 0.6667, 0.4713], ["C", 0.3333, 0.0, 0.4713], ["C", 0.1667, 0.1667, 0.4713], ["C", 0.3333, 0.5, 0.4713], ["C", 0.5, 0.8333, 0.4713], ["C", 0.5, 0.3333, 0.4713], ["C", 0.6667, 0.6667, 0.4713], ["C", 0.8333, 0.0, 0.4713], ["C", 0.6667, 0.1667, 0.4713], ["C", 0.8333, 0.5, 0.4713], ["C", 0.0, 0.8333, 0.4713], ["C", 0.0, 0.3333, 0.4713], ["Si", 0.1667, 0.6667, 0.4303], ["Si", 0.3333, 0.0, 0.4303], ["Si", 0.1667, 0.1667, 0.4303], ["Si", 0.3333, 0.5, 0.4303], ["Si", 0.5, 0.8333, 0.4303], ["Si", 0.5, 0.3333, 0.4303], ["Si", 0.6667, 0.6667, 0.4303], ["Si", 0.8333, 0.0, 0.4303], ["Si", 0.6667, 0.1667, 0.4303], ["Si", 0.8333, 0.5, 0.4303], ["Si", 0.0, 0.8333, 0.4303], ["Si", 0.0, 0.3333, 0.4303], ["C", 1.0, 0.5, 0.4168], ["C", 0.1667, 0.8333, 0.4168], ["C", 0.0, 0.0, 0.4168], ["C", 0.1667, 0.3333, 0.4168], ["C", 0.3333, 0.6667, 0.4168], ["C", 0.3333, 0.1667, 0.4168], ["C", 0.5, 0.5, 0.4168], ["C", 0.6667, 0.8333, 0.4168], ["C", 0.5, 1.0, 0.4168], ["C", 0.6667, 0.3333, 0.4168], ["C", 0.8333, 0.6667, 0.4168], ["C", 0.8333, 0.1667, 0.4168], ["Si", 1.0, 0.5, 0.3758], ["Si", 0.1667, 0.8333, 0.3758], ["Si", 0.0, 0.0, 0.3758], ["Si", 0.1667, 0.3333, 0.3758], ["Si", 0.3333, 0.6667, 0.3758], ["Si", 0.3333, 0.1667, 0.3758], ["Si", 0.5, 0.5, 0.3758], ["Si", 0.6667, 0.8333, 0.3758], ["Si", 0.5, 1.0, 0.3758], ["Si", 0.6667, 0.3333, 0.3758], ["Si", 0.8333, 0.6667, 0.3758], ["Si", 0.8333, 0.1667, 0.3758], ["C", 0.1667, 0.6667, 0.3621], ["C", 0.3333, 0.0, 0.3621], ["C", 0.1667, 0.1667, 0.3621], ["C", 0.3333, 0.5, 0.3621], ["C", 0.5, 0.8333, 0.3621], ["C", 0.5, 0.3333, 0.3621], ["C", 0.6667, 0.6667, 0.3621], ["C", 0.8333, 0.0, 0.3621], ["C", 0.6667, 0.1667, 0.3621], ["C", 0.8333, 0.5, 0.3621], ["C", 0.0, 0.8333, 0.3621], ["C", 0.0, 0.3333, 0.3621], ["H", 0.1667, 0.6667, 0.3389], ["H", 0.3333, 0.0, 0.3389], ["H", 0.1667, 0.1667, 0.3389], ["H", 0.3333, 0.5, 0.3389], ["H", 0.5, 0.8333, 0.3389], ["H", 0.5, 0.3333, 0.3389], ["H", 0.6667, 0.6667, 0.3389], ["H", 0.8333, 0.0, 0.3389], ["H", 0.6667, 0.1667, 0.3389], ["H", 0.8333, 0.5, 0.3389], ["H", 0.0, 0.8333, 0.3389], ["H", 0.0, 0.3333, 0.3389], ["Si", 0.9908, 0.4926, 0.9993], ["Si", 0.1631, 0.8321, 0.0011], ["Si", 0.999, 0.9974, 0.0018], ["Si", 0.1682, 0.3223, 0.9985], ["Si", 0.3328, 0.6697, 0.9976], ["Si", 0.331, 0.1615, 0.0032], ["Si", 0.5013, 0.494, 0.9984], ["Si", 0.6609, 0.8233, 0.9997], ["Si", 0.4972, 0.9965, 0.0004], ["Si", 0.6602, 0.3299, 0.9997], ["Si", 0.8342, 0.6665, 0.0017], ["Si", 0.8322, 0.1654, 0.999], ["C", 0.1621, 0.6616, 0.0119], ["C", 0.3323, 0.9955, 0.0148], ["C", 0.1647, 0.1624, 0.016], ["C", 0.3332, 0.4989, 0.0099], ["C", 0.4985, 0.8303, 0.0135], ["C", 0.4974, 0.3302, 0.0145], ["C", 0.6641, 0.6611, 0.0138], ["C", 0.8283, 0.9957, 0.0121], ["C", 0.6653, 0.1651, 0.0126], ["C", 0.8287, 0.4961, 0.0138], ["C", 0.9986, 0.8319, 0.0151], ["C", 0.0018, 0.3301, 0.0122], ["Si", 0.1658, 0.6652, 0.0538], ["Si", 0.3331, 0.999, 0.0551], ["Si", 0.1661, 0.1662, 0.0555], ["Si", 0.3333, 0.5, 0.0532], ["Si", 0.4995, 0.8325, 0.0543], ["Si", 0.5, 0.3335, 0.0549], ["Si", 0.6657, 0.6652, 0.0545], ["Si", 0.832, 0.9992, 0.054], ["Si", 0.6664, 0.1666, 0.0541], ["Si", 0.8322, 0.499, 0.0546], ["Si", 0.0001, 0.8334, 0.0553], ["Si", 0.0009, 0.3328, 0.0539], ["C", 0.1667, 0.5, 0.0681], ["C", 0.3333, 0.8333, 0.0681], ["C", 0.1667, 1.0, 0.0681], ["C", 0.3333, 0.3333, 0.0681], ["C", 0.5, 0.6667, 0.0681], ["C", 0.5, 0.1667, 0.0681], ["C", 0.6667, 0.5, 0.0681], ["C", 0.8333, 0.8333, 0.0681], ["C", 0.6667, 1.0, 0.0681], ["C", 0.8333, 0.3333, 0.0681], ["C", 0.0, 0.6667, 0.0681], ["C", 0.0, 0.1667, 0.0681], ["Si", 0.1667, 0.5, 0.1092], ["Si", 0.3333, 0.8333, 0.1092], ["Si", 0.1667, 1.0, 0.1092], ["Si", 0.3333, 0.3333, 0.1092], ["Si", 0.5, 0.6667, 0.1092], ["Si", 0.5, 0.1667, 0.1092], ["Si", 0.6667, 0.5, 0.1092], ["Si", 0.8333, 0.8333, 0.1092], ["Si", 0.6667, 1.0, 0.1092], ["Si", 0.8333, 0.3333, 0.1092], ["Si", 0.0, 0.6667, 0.1092], ["Si", 0.0, 0.1667, 0.1092], ["C", 0.1667, 0.6667, 0.1228], ["C", 0.3333, 0.0, 0.1228], ["C", 0.1667, 0.1667, 0.1228], ["C", 0.3333, 0.5, 0.1228], ["C", 0.5, 0.8333, 0.1228], ["C", 0.5, 0.3333, 0.1228], ["C", 0.6667, 0.6667, 0.1228], ["C", 0.8333, 0.0, 0.1228], ["C", 0.6667, 0.1667, 0.1228], ["C", 0.8333, 0.5, 0.1228], ["C", 0.0, 0.8333, 0.1228], ["C", 0.0, 0.3333, 0.1228], ["Si", 0.1667, 0.6667, 0.1638], ["Si", 0.3333, 0.0, 0.1638], ["Si", 0.1667, 0.1667, 0.1638], ["Si", 0.3333, 0.5, 0.1638], ["Si", 0.5, 0.8333, 0.1638], ["Si", 0.5, 0.3333, 0.1638], ["Si", 0.6667, 0.6667, 0.1638], ["Si", 0.8333, 0.0, 0.1638], ["Si", 0.6667, 0.1667, 0.1638], ["Si", 0.8333, 0.5, 0.1638], ["Si", 0.0, 0.8333, 0.1638], ["Si", 0.0, 0.3333, 0.1638], ["C", 1.0, 0.5, 0.1773], ["C", 0.1667, 0.8333, 0.1773], ["C", 0.0, 0.0, 0.1773], ["C", 0.1667, 0.3333, 0.1773], ["C", 0.3333, 0.6667, 0.1773], ["C", 0.3333, 0.1667, 0.1773], ["C", 0.5, 0.5, 0.1773], ["C", 0.6667, 0.8333, 0.1773], ["C", 0.5, 1.0, 0.1773], ["C", 0.6667, 0.3333, 0.1773], ["C", 0.8333, 0.6667, 0.1773], ["C", 0.8333, 0.1667, 0.1773], ["Si", 1.0, 0.5, 0.2183], ["Si", 0.1667, 0.8333, 0.2183], ["Si", 0.0, 0.0, 0.2183], ["Si", 0.1667, 0.3333, 0.2183], ["Si", 0.3333, 0.6667, 0.2183], ["Si", 0.3333, 0.1667, 0.2183], ["Si", 0.5, 0.5, 0.2183], ["Si", 0.6667, 0.8333, 0.2183], ["Si", 0.5, 1.0, 0.2183], ["Si", 0.6667, 0.3333, 0.2183], ["Si", 0.8333, 0.6667, 0.2183], ["Si", 0.8333, 0.1667, 0.2183], ["C", 0.1667, 0.6667, 0.232], ["C", 0.3333, 0.0, 0.232], ["C", 0.1667, 0.1667, 0.232], ["C", 0.3333, 0.5, 0.232], ["C", 0.5, 0.8333, 0.232], ["C", 0.5, 0.3333, 0.232], ["C", 0.6667, 0.6667, 0.232], ["C", 0.8333, 0.0, 0.232], ["C", 0.6667, 0.1667, 0.232], ["C", 0.8333, 0.5, 0.232], ["C", 0.0, 0.8333, 0.232], ["C", 0.0, 0.3333, 0.232], ["H", 0.1667, 0.6667, 0.2552], ["H", 0.3333, 0.0, 0.2552], ["H", 0.1667, 0.1667, 0.2552], ["H", 0.3333, 0.5, 0.2552], ["H", 0.5, 0.8333, 0.2552], ["H", 0.5, 0.3333, 0.2552], ["H", 0.6667, 0.6667, 0.2552], ["H", 0.8333, 0.0, 0.2552], ["H", 0.6667, 0.1667, 0.2552], ["H", 0.8333, 0.5, 0.2552], ["H", 0.0, 0.8333, 0.2552], ["H", 0.0, 0.3333, 0.2552], ["O", 0.091, 0.9413, 0.8331], ["O", 0.025, 0.522, 0.6328], ["Si", 0.618, 0.6811, 0.8726], ["O", 0.339, 0.9761, 0.8232], ["O", 0.7862, 0.9936, 0.7083], ["Zn", 0.0006, 0.6929, 0.6487], ["Si", 0.2628, 0.3305, 0.8087], ["O", 0.0625, 0.375, 0.9302], ["O", 0.1035, 0.6998, 0.6826], ["O", 0.6785, 0.4254, 0.8164], ["Si", 0.161, 0.8678, 0.9319], ["O", 0.5492, 0.8945, 0.6761], ["O", 0.8059, 0.8148, 0.9234], ["O", 0.5555, 0.8723, 0.9224], ["Si", 0.6622, 0.1779, 0.6411], ["Si", 0.42, 0.8529, 0.9423], ["Si", 0.6756, 0.4096, 0.7815], ["Si", 0.1763, 0.0963, 0.7088], ["O", 0.8389, 0.1829, 0.9634], ["O", 0.3133, 0.1723, 0.6289], ["O", 0.3811, 0.692, 0.6336], ["O", 0.0061, 0.7415, 0.9191], ["O", 0.8495, 0.8058, 0.8034], ["O", 0.319, 0.1543, 0.9681], ["O", 0.5261, 0.7738, 0.7247], ["O", 0.2548, 0.5053, 0.8883], ["Si", 0.6884, 0.9727, 0.8498], ["O", 0.6007, 0.0486, 0.7304], ["Si", 0.8464, 0.6902, 0.9324], ["O", 0.0266, 0.5108, 0.7616], ["O", 0.3302, 0.5868, 0.7553], ["O", 0.5971, 0.6769, 0.6678], ["Zn", 0.1724, 0.5737, 0.6649], ["O", 0.3981, 0.4917, 0.7994], ["Si", 0.1562, 0.797, 0.7115], ["O", 0.023, 0.0272, 0.6292], ["O", 0.5601, 0.6492, 0.9063], ["O", 0.5215, 0.0319, 0.6283], ["O", 0.6645, 0.8538, 0.6276], ["O", 0.4595, 0.2877, 0.9183], ["O", 0.168, 0.16, 0.6773], ["Si", 0.7603, 0.8838, 0.7932], ["O", 0.9505, 0.4679, 0.9644], ["Zn", 0.8661, 0.3458, 0.7387], ["Si", 0.1717, 0.1309, 0.952], ["Si", 0.3382, 0.4816, 0.8614], ["O", 0.0626, 0.7574, 0.7893], ["O", 0.6903, 0.2652, 0.7696], ["O", 0.1778, 0.027, 0.9253], ["O", 0.961, 0.236, 0.7375], ["Si", 0.6865, 0.3567, 0.6921], ["O", 0.5258, 0.3816, 0.7663], ["O", 0.5151, 0.4797, 0.9628], ["O", 0.8058, 0.1736, 0.6296], ["Si", 0.5805, 0.402, 0.9413], ["O", 0.5197, 0.9068, 0.8424], ["O", 0.7135, 0.8565, 0.8684], ["O", 0.8241, 0.9787, 0.7643], ["Si", 0.1228, 0.3553, 0.9003], ["O", 0.3006, 0.8578, 0.9208], ["O", 0.8084, 0.6629, 0.6315], ["O", 0.3485, 0.7283, 0.803], ["O", 0.2876, 0.7829, 0.7263], ["Si", 0.3504, 0.6713, 0.7236], ["Zn", 0.1238, 0.3971, 0.7611], ["Si", 0.8281, 0.2812, 0.8805], ["Si", 0.4285, 0.8974, 0.814], ["O", 0.7208, 0.5266, 0.9234], ["O", 0.345, 0.7029, 0.962], ["O", 0.6421, 0.3263, 0.964], ["O", 0.8412, 0.4295, 0.7062], ["O", 0.8484, 0.6815, 0.9671], ["O", 0.9269, 0.6506, 0.8364], ["O", 0.9903, 0.3041, 0.8775], ["Si", 0.6496, 0.5771, 0.6509], ["O", 0.018, 0.0094, 0.9666], ["O", 0.1427, 0.2681, 0.7846], ["O", 0.1907, 0.2454, 0.9057], ["O", 0.6564, 0.2087, 0.6748], ["O", 0.5212, 0.4939, 0.6278], ["O", 0.0276, 0.0304, 0.7263], ["Si", 0.5579, 0.0953, 0.7606], ["O", 0.7978, 0.3982, 0.8638], ["O", 0.2154, 0.3833, 0.8381], ["O", 0.4158, 0.1089, 0.7556], ["O", 0.5343, 0.9897, 0.7871], ["Si", 0.9847, 0.7929, 0.8158], ["O", 0.8106, 0.5518, 0.768], ["Si", 0.7723, 0.5141, 0.8454], ["O", 0.5954, 0.7548, 0.7863], ["Si", 0.1688, 0.1661, 0.6428], ["O", 0.0234, 0.735, 0.7343], ["O", 0.6647, 0.3186, 0.6264], ["O", 0.6412, 0.7911, 0.9649], ["Si", 0.4443, 0.2603, 0.741], ["O", 0.4867, 0.9875, 0.965], ["O", 0.6757, 0.4791, 0.6729], ["Si", 0.6148, 0.9306, 0.7095], ["Si", 0.9023, 0.0647, 0.735], ["O", 0.7311, 0.1204, 0.8672], ["O", 0.771, 0.9931, 0.8191], ["O", 0.1684, 0.3119, 0.6304], ["Si", 0.5404, 0.778, 0.6522], ["O", 0.5541, 0.2999, 0.7145], ["O", 0.1771, 0.2822, 0.964], ["O", 0.162, 0.8427, 0.6294], ["O", 0.4766, 0.6325, 0.852], ["Si", 0.4229, 0.6434, 0.7868], ["Si", 0.9871, 0.639, 0.7634], ["Si", 0.262, 0.0621, 0.8364], ["O", 0.4104, 0.3862, 0.8717], ["Si", 0.641, 0.7843, 0.9296], ["O", 0.2132, 0.9675, 0.7048], ["Si", 0.905, 0.3284, 0.9433], ["Si", 0.3394, 0.2456, 0.8924], ["O", 0.2939, 0.2342, 0.728], ["O", 0.2814, 0.5656, 0.6966], ["O", 0.1594, 0.8393, 0.9663], ["O", 0.3069, 0.2086, 0.8179], ["O", 0.3027, 0.11, 0.8706], ["O", 0.8002, 0.2942, 0.9151], ["O", 0.6972, 0.5913, 0.8632]]}, "definitions": "The barrier for holes is the channel's valence edge less the insulator's, and that for electrons is the insulator's conduction edge less the channel's. By our own rule, the glass's valence edge passes over one filled level for every 20 anions, which in oxides usually puts it 0.2 to 0.7 eV under the highest, and with nitrogen can put it further. Its conduction edge passes over up to as many empty levels that are spread over fewer than ten atoms.", "run_times": ["r²SCAN and HSE06 on the channel's crystal (8 atoms): 8 s on 16 vCPUs (Intel Xeon).", "melt, quench and vibrations of the glass with PET-MAD, 6 runs (116 atoms): 1,247 to 2,965 s each on 4 vCPUs (AMD EPYC, Intel Xeon).", "r²SCAN relaxation of the glass in the DFT code, 6 runs (116 atoms): 167 to 259 s each on 16 vCPUs (AMD EPYC, Intel Xeon).", "levels of the glass in the DFT code, once with HSE06 and twice with dielectric-dependent PBE0, 6 runs (116 atoms): 216 to 389 s each on 16 vCPUs (AMD EPYC, Intel Xeon).", "melt and quench of the insulator on the channel with PET-MAD, 10 runs (290 atoms): 1,285 to 1,750 s each on 16 vCPUs (AMD EPYC).", "r²SCAN relaxation of the stack in the DFT code, 10 runs (386 atoms): 127 to 321 s each on 16 vCPUs (AMD EPYC, Intel Xeon)."]}